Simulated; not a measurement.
{"formula": "Sc4Cu3Ga16", "space_group": "P4/mmm", "property": "Bader charges", "method": {"name": "r²SCAN, with Bader's analysis of the density", "program": "our DFT code", "known_error": "In our tests on over 100 crystals, our DFT code's and VASP's mean charges of an element differed by 0.01 e in the median, and by about 0.3 e at most, in perchlorates, where our DFT code's match a calculation with all the electrons."}, "notes": ["Sites are numbered by element in the order of the structure's list, and are given only where an element's atoms differ by 0.05 e or more.", "A Bader charge is not an oxidation state: in a salt it's usually smaller, and in an alloy it also counts how the atoms share the space.", "Our own script averages the atoms' charges, and gives any maximum of the density on a bond between two like atoms of a non-metal or metalloid to those atoms.", "Electrons between the atoms, as in an electride, count as an atom's unless the density has a maximum there."], "structure": {"cell": {"a": 6.016, "c": 10.588}, "sites": [["Sc", "4i", 0, 0.5, 0.1886], ["Cu", "1a", 0, 0, 0], ["Cu", "2e", 0, 0.5, 0.5], ["Ga", "2g", 0, 0, 0.2298], ["Ga", "2h", 0.5, 0.5, 0.1993], ["Ga", "4j", 0.2841, 0.2841, 0], ["Ga", "8r", 0.2574, 0.2574, 0.3751]], "relaxed_in": "r²SCAN", "starting_structure": "a calculated one from the Alexandria database"}, "values": {"mean_charges_e": {"Sc": 1.46, "Cu": -0.36, "Ga": -0.3}, "charges_of_unlike_sites_e": {"Ga1": -0.38, "Ga2": -0.38, "Ga3": -0.49, "Ga4": -0.16}, "mean_basin_volumes_Å3": {"Sc": 11.8, "Cu": 14.1, "Ga": 18.4}}, "ground_state": {"method": "r²SCAN", "program": "our DFT code", "energy_above_hull_meV_per_atom": 47, "magnetic_order": "none"}, "run_times": {"this_property": ["Our DFT code, r²SCAN single point with Bader charges (23 atoms, 216 k-points): 29 s on 16 vCPUs (Intel Xeon)."]}}